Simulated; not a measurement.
{"formula": "HgZnTe2", "space_group": "P-4m2", "property": "electronic permittivity and Born charges", "method": {"name": "HSE06 perturbation theory, with the ions held, on the structure from r²SCAN+rVV10", "program": "dft", "known_error": "In our tests of HSE06 on 19 crystals without moments, the electronic permittivity was typically 2% from the measured one, and at worst 35% too low."}, "notes": ["The indices and the reflectance, at normal incidence, hold well below the gap and above the vibrations, and the polarisability is by Clausius and Mossotti's relation. A single permittivity is a mean over directions, and the single index and the reflectance follow from the mean electronic permittivity. The principal indices are listed lowest first, and the birefringence is their spread.", "Tensors have x along a and y in the plane of a and b, and a Born tensor is that of the atom at its site's listed position, with a row for each direction of the field.", "The structure's stability wasn't tested in HSE06.", "The remaining notes are on the crystal's structure and ground state.", "The ground state's two gaps alone don't show whether spin–orbit coupling has inverted the bands.", "Without spin–orbit coupling, a narrow gap in r²SCAN+rVV10 of a compound of Sb, Te, Hg or Tl can be too wide as well as too narrow.", "With spin–orbit coupling a gap in r²SCAN+rVV10 is usually too narrow, unless the bands are inverted, so it needn't be nearer the real one than the gap without."], "caution": "Some of these results are doubtful; see the notes after them.", "values": {"electronic_permittivity": 9.16, "refractive_index": 3.03, "principal_refractive_indices": [3.024, 3.028, 3.028], "birefringence": 0.004, "reflectance_below_the_gap": 0.253, "electronic_polarisability_Å3_per_formula_unit": 21.8, "electronic_permittivity_tensor": [[9.17, 0, 0], [0, 9.17, 0], [0, 0, 9.14]], "born_charges_e": [{"site": "Hg", "mean": 2.71, "tensor": [[2.69, 0, 0], [0, 2.69, 0], [0, 0, 2.76]]}, {"site": "Zn", "mean": 2.08, "tensor": [[2.13, 0, 0], [0, 2.13, 0], [0, 0, 1.99]]}, {"site": "Te", "mean": -2.4, "tensor": [[-2.37, 0, 0], [0, -2.44, 0], [0, 0, -2.38]]}]}, "structure": {"cell": {"a": 4.439, "c": 6.341}, "sites": [["Hg", "1a", 0, 0, 0], ["Zn", "1c", 0.5, 0.5, 0.5], ["Te", "2g", 0, 0.5, 0.2717]], "relaxed_in": "r²SCAN+rVV10", "starting_structure": "a calculated one from the Materials Project"}, "ground_state": {"method": "r²SCAN+rVV10", "program": "dft", "energy_above_hull_meV_per_atom": 11, "magnetic_order": "none"}, "notes_on_the_results": {"notes": ["The field's first k-mesh was too coarse, so HSE06's response is from a finer one.", "Where the gap without exact exchange is narrow or closed, as it is here, HSE06's electronic permittivity can be far off.", "Spin–orbit coupling may invert the bands, and these values, which leave it out, could then be far off.", "The remaining notes are on the crystal's structure and ground state.", "Another structure of this formula, one built by analogy in space group I-42d, lies 8 meV per atom below the crystal."]}, "run_times": {"this_property": ["HSE06 single point (4 atoms, 64 k-points): 12 s on 16 vCPUs (AMD EPYC).", "HSE06 DFPT permittivity and Born charges with their ground state (4 atoms, 64 k-points): 3.1 min on 16 vCPUs (AMD EPYC).", "HSE06 DFPT permittivity and Born charges with their ground state (4 atoms, 256 k-points, 1,152-point non-uniform k-mesh for the field's response in a reduced basis, 3×3×3 k-mesh for the exact exchange in that response): 9.3 min on 32 vCPUs (AMD EPYC).", "Together these used 5.9 vCPU-hours."]}}